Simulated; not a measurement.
{"formula": "La5YAg4", "space_group": "P4/mmm", "property": "electric field gradients and quadrupole couplings", "method": {"name": "r²SCAN", "program": "dft", "known_error": "These runs use the DFT code's usual PAW data, as the ground state did."}, "notes": ["The gradients are for atoms at rest. Vzz is the tensor's principal value of largest size. A coupling is the size of eQVzz/h, for the isotope's tabulated quadrupole moment Q (Stone, IAEA, INDC(NDS)-0833, 2021). A site's number counts its element's sites in the structure's order.", "The gradients are those of the magnetic state, whose order, uneven filling of the orbitals or slight distortion can give a site a gradient or an asymmetry that the structure's symmetry forbids. Where it makes a site's atoms differ, the largest is given. An NQR line leaves out the hyperfine field of that order, which would split it.", "The remaining notes are on the crystal's structure and ground state.", "r²SCAN can give a metal moments that are too large, or that the real one lacks, and can choose the wrong order."], "caution": "Some of these results are doubtful; see the notes after them.", "values": {"sites": {"La1": {"Vzz_1e21_V_per_m2": 0.64, "asymmetry": 0.0, "Vzz_axis": "along c", "isotope": "139La", "quadrupole_coupling_size_MHz": 3.17, "highest_NQR_line_MHz": 0.679}, "La2": {"Vzz_1e21_V_per_m2": -0.7, "asymmetry": 0.0, "Vzz_axis": "along c", "isotope": "139La", "quadrupole_coupling_size_MHz": 3.47, "highest_NQR_line_MHz": 0.744}, "La3": {"Vzz_1e21_V_per_m2": 0.43, "asymmetry": 0.0, "Vzz_axis": "along c", "isotope": "139La", "quadrupole_coupling_size_MHz": 2.16, "highest_NQR_line_MHz": 0.463}, "Y": {"Vzz_1e21_V_per_m2": 4.72, "asymmetry": 0.0}, "Ag1": {"Vzz_1e21_V_per_m2": -0.23, "asymmetry": 0.0}, "Ag2": {"Vzz_1e21_V_per_m2": -2.75, "asymmetry": 0.0}}}, "structure": {"cell": {"a": 3.817, "c": 20.246}, "sites": [["La", "1a", 0, 0, 0], ["La", "2g", 0, 0, 0.1881], ["La", "2g", 0, 0, 0.3763], ["Y", "1d", 0.5, 0.5, 0.5], ["Ag", "2h", 0.5, 0.5, 0.0935], ["Ag", "2h", 0.5, 0.5, 0.2848]], "relaxed_in": "r²SCAN", "starting_structure": "a calculated one from the Alexandria database"}, "ground_state": {"method": "r²SCAN", "program": "dft", "energy_above_hull_meV_per_atom": null, "magnetic_order": "antiferromagnetic"}, "notes_on_the_results": {"notes": ["At Y, Ag1 and Ag2, a coarser mesh of k-points may change the gradient by up to a quarter, or by 0.04 × 10²¹ V/m² where it is small.", "The remaining notes are on the crystal's structure and ground state.", "We don't give the energy above the hull, which is in doubt."]}, "run_times": {"this_property": ["r²SCAN single point with electric field gradients (10 atoms, 1,350 k-points, spin-polarised): 4.9 min on 16 vCPUs (Intel Xeon).", "r²SCAN single point with electric field gradients on a coarser k-mesh as a check (10 atoms, 676 k-points, spin-polarised): 4.7 min on 4 vCPUs (Intel Xeon).", "Together these used 98 vCPU-minutes."]}}